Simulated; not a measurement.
{"step": "SiH2I2* → SiHI2* + H*", "covered_by": "PF3*, 3 in the cell, or 2.6 a nm²", "face": "NiSi(111)", "about": "Part of a network of reactions for the thermal atomic layer deposition of NiSi on itself. The slab was cut from the crystal at rev-vdW-DF2's lattice (a = 5.156, b = 3.364, c = 5.600 Å), and is 8.2 Å thick, with its lowest 57% of atoms held and Ni and Si outermost. In rev-vdW-DF2 it had the lowest surface energy, by only 1 to 3%, of 39 endings of 9 low-index faces that aren't polar, each in its smallest cell, at chemical potentials midway between those of the film's equilibria with its two neighbouring solids. In rev-vdW-DF2's tests of this slab with Cl, CO and an adatom, a finer k-mesh than the energies' moved an energy of adsorption by up to 0.01 eV (0.8%), a wider cell (where the site was the same) by 0.009 eV (0.7%), and more held layers by 0.03 eV (2.3%), where the percentages are of those energies' mean size.", "method": "Plane-wave PAW DFT in our DFT code. rev-vdW-DF2 made the structures and vibrations, from starts that learned potentials proposed, and r²SCAN+rVV10, optB88-vdW and RPBE are single points on those structures. optB88-vdW is close kin to rev-vdW-DF2, so their agreement shows little. RPBE has no dispersion, so it binds large fragments too weakly, to the slab and to each other. A star marks what is adsorbed. Energies are electronic, with no zero-point energy unless they say so. PET-MAD ran with D3 dispersion. The slab is Ni42Si48, with its lowest 51 atoms held, in a cell of 1.16 nm² by 27.5 Å, with a dipole correction. Its k-mesh is 2×2 shifted for structures and 3×3 shifted for energies, which are extrapolated from a Gaussian smearing of 0.2 eV. Each energy had a search for lower electronic states. rev-vdW-DF2's also tested for a magnet, and the other methods have spin only where it found one. In a bond or a structure the slab's atoms are marked (s) and the layer's (l), and z is from the slab's highest atom under the layer alone. Atoms count as bonded within 1.22 times the sum of their covalent radii plus 0.1 Å, and hollows of different stacking aren't told apart. Wavenumbers are with the slab held still, so by the reduced mass the stretch of a bond to one of its atoms is too low, by up to about half where that atom is much the lighter. The layer is held still too, so the stretch of a heavy atom's bond to one of its light atoms can be several times too low. The layer's copies are spectators, and whatever the equation names is added to them. Every structure has that same count, which stay whole on the slab but are arranged anew, and its energy is taken against the layer alone, as its own search arranged it, which needn't be the lowest way. What is added can squeeze the spectators into the rest of a small cell, which can cost more than on a wide face at this coverage. Only a metal atom that is added, bare or in a complex, may bond to spectators, and not if one of its ligands is their like. Any other bond to one counts as another species, and so as another step. Whether such a layer would form, or last at a process's temperature, isn't tested here. Each reactant and product is at its lowest found, in a cell of its own with the whole layer. But SiH2I2* was sought by landing the free molecule, so a lower form may lie behind a barrier. A path may pass through such a form, and the values still count from the given one.", "the_layer_alone_in_rev-vdW-DF2": {"copies_by_their_bonds": {"P to 1 Ni": 3}}, "search": "The learned potential PET-MAD began 18 scans and 40 guesses with the bonds half made, tried tops in 112 further arrangements of the spectators, and refined the lowest. DFT tried 2 of its lowest paths, and a lower one may exist. Moves between sites, of the spectators too, are taken to be faster than the step.", "known_errors": ["Against 15 barriers of small molecules on Ru, Rh, Ir and NiAl, derived from measurements (three are those of functionals that match molecular beams, one of them RPBE), the mean absolute error was 0.41 eV (46% of the mean size) in rev-vdW-DF2, 0.50 (55%) in r²SCAN+rVV10, 0.35 (39%) in optB88-vdW and 0.16 (18%) in RPBE. On average rev-vdW-DF2 put the 7 from the gas 0.56 eV (77%) too low, the 5 splittings on the surface 0.29 eV (31%) too low and the 3 recombinations 0.28 eV (22%) too high. In rev-vdW-DF2, 29 differences between them of over 0.2 eV (0.87 on average) were 58% off, and 86% had the right sign. So rev-vdW-DF2 missed our pass mark (0.2 eV and 25%, with differences under 50% off and 85% right in sign). RPBE met it. Trends between faces are barely tested. No measured case had a halogen, a precursor or a large ligand, or was on Mo or a silicide.", "That check is of clean faces. Among spectators only two values were checked, water's binding among O on Ru and CO's barrier to burning among O on Rh (with 0.44 of a layer, against the measured 0.5), and the mean absolute error was 0.18 eV (20% of the mean size) in rev-vdW-DF2, 0.33 (37%) in r²SCAN+rVV10, 0.18 (21%) in optB88-vdW and 0.27 (30%) in RPBE. These are too few for a pass.", "A lower arrangement may exist. A fragment that is no step's reactant has seldom had such a start.", "Of 161 random states and tops on covered faces, a search twice as long from another seed found one lower by over 0.1 eV for 29 (18%), by 1.12 eV at most, and only a higher one for 25. It found one for 1 of the 2 that had none.", "In 14 random cases with no spin in the narrower cells, VASP's r²SCAN+rVV10 gave the saddles' heights over their two ends within 0.008 eV of this program's on average (1.0% of their mean size), and 0.04 eV at worst."], "outcome": "The top is a saddle that was converged on DFT's forces, with a negative curvature along its mode. DFT relaxations from its two sides gave the structures before and after it. Those could stop at 0.05 eV/Å, so either may be a shelf and no true minimum.", "top_above_the_reactants_eV": {"covered": {"r²SCAN+rVV10": 0.57, "optB88-vdW": 0.62, "RPBE": 1.1}}, "top_above_the_free_molecule_eV": {"covered": {"r²SCAN+rVV10": 0.06, "optB88-vdW": 0.04, "RPBE": 1.46, "signs": "agree"}}, "top_above_the_products_eV": {"covered": {"r²SCAN+rVV10": 2.34, "optB88-vdW": 2.0, "RPBE": 1.87}}, "reaction_energy_eV": {"covered": {"rev-vdW-DF2": -1.46, "r²SCAN+rVV10": -1.77, "optB88-vdW": -1.38, "RPBE": -0.77, "range": "1.00 eV, 74% of their mean size (0.39 eV without RPBE)", "signs": "agree"}, "clean": {"rev-vdW-DF2": -1.38, "r²SCAN+rVV10": -1.54, "optB88-vdW": -1.3, "RPBE": -1.2}}, "rates": {"about": "By transition-state theory, at kT/h over the highest in free energy of the top and the two sides, with no tunnelling, diffusion or count of equivalent paths. Where two fragments meet, a constant is per site, and is to be multiplied by both coverages. The adsorbate's atoms vibrate harmonically on a rigid slab, with imaginary modes and those under 50 cm⁻¹ raised to that, which understates the entropy of what is loosely bound. They leave out the layer's own vibrations and the entropy of its arrangements.", "°C": [200, 300, 400], "forward": {"rev-vdW-DF2_zero_point_change_to_the_top_eV": -0.04, "rev-vdW-DF2_prefactor_over_the_top_at_300_°C_per_s": "1.2e+12", "log10_rate_constant_per_s": {"rev-vdW-DF2": [6.2, 7.2, 7.9], "r²SCAN+rVV10": [6.5, 7.4, 8.1], "optB88-vdW": [5.9, 7.0, 7.7], "RPBE": [0.8, 2.8, 4.2], "range": [5.7, 4.6, 3.9], "range_without_RPBE": [0.6, 0.4, 0.4]}}, "backward": {"rev-vdW-DF2_zero_point_change_to_the_top_eV": -0.02, "rev-vdW-DF2_prefactor_over_the_top_at_300_°C_per_s": "4.6e+12", "log10_rate_constant_per_s": {"rev-vdW-DF2": [-9.0, -5.2, -2.5], "r²SCAN+rVV10": [-12.0, -7.7, -4.6], "optB88-vdW": [-8.4, -4.7, -2.1], "RPBE": [-7.0, -3.6, -1.1], "range": [5.0, 4.1, 3.5], "range_without_RPBE": [3.6, 3.0, 2.5]}}, "from_the_gas": {"about": "Of an ideal gas that is trapped at every collision, and then either leaves or takes this step, on 15 sites a nm². It assumes a free way to where the path begins, which may be a ready hole in the layer, so the real chance may be orders of magnitude lower.", "collisions_per_site_and_s_at_10_Pa": [4800.0, 4400.0, 4000.0], "log10_chance_per_collision_if_the_way_in_is_free": {"rev-vdW-DF2": [-6.4, -6.0, -5.7], "r²SCAN+rVV10": [-5.6, -5.4, -5.2], "optB88-vdW": [-5.4, -5.2, -5.0], "RPBE": [-20.5, -17.7, -15.6], "range": [15.1, 12.5, 10.6], "range_without_RPBE": [1.0, 0.8, 0.7]}}}, "in_rev-vdW-DF2": {"apart": {"SiH2I2*": "I to 1 Si", "H*": "H to 1 Si", "SiHI2*": "Si to 1 Si; I to 1 Si"}, "along_the_path": {"before": {"eV_against_the_top_on_the_structures_mesh": -0.28, "parting_Si2–H4_Å": 1.49, "bonded": "no bond to the slab"}, "top": {"eV_against_the_top_on_the_structures_mesh": 0.0, "parting_Si2–H4_Å": 1.61, "bonded": "Si to 1 Ni; H to 1 Ni"}, "after": {"eV_against_the_top_on_the_structures_mesh": -0.51, "parting_Si2–H4_Å": 2.49, "bonded": "Si to 1 Ni; H to 1 Ni and 1 Si"}}, "at_the_top": {"bonds_to_the_slab_Å": {"Si2–Ni(s)": [2.65], "H4–Ni(s)": [1.58]}, "own_bonds_Å": {"I1–Si2": 2.47, "Si2–H3": 1.49, "Si2–H4": 1.61, "Si2–I5": 2.49}, "bader_charge_e": -0.01, "bader_charges_e": {"I1": -0.45, "Si2": 1.99, "H3": -0.59, "H4": -0.52, "I5": -0.45}, "work_function_eV": {"the_layer_alone": 5.04, "with_it": 5.15}, "wavenumbers_cm-1": "79i 15 22 24 54 62 149 261 352 429 559 654 1087 1600 2163", "to_the_nearest_spectators_Å": ["Si2–F(l) 3.52", "I1–F(l) 3.90", "I5–F(l) 3.91"], "structure_Å": "I1 0.00 0.00 3.79; Si2 0.14 2.11 2.52; H3 -0.99 2.99 2.91; H4 0.72 1.44 1.17; I5 2.25 3.35 2.99; Ni(s) -0.14 1.81 -0.10; F(l) -3.37 2.02 2.54; F(l) -0.79 -3.70 2.86; F(l) 0.37 6.76 2.70"}}, "notes": ["The clean face's top is no saddle.", "The two faces' tops are bound in unlike ways, so their difference includes a change of path.", "Where a top lies below the reactants or the products, the barrier is only the rise to the higher of those.", "In RPBE the reactant lies above the free molecule at this structure, so barriers and rates from that state mean little there."], "doubts": ["The barrier to getting through the layer from the gas has no estimate here, and may be what limits this step.", "Some of these results are doubtful; see the notes after them."], "notes_on_the_results": {"doubts": ["On PET-MAD 25 of 56 starts of SiH2I2* broke up, so it may split where it reaches the slab, as most of those starts put it in a ready hole in the layer. Its state is only the lowest that stayed whole.", "In rev-vdW-DF2 1 of 3 starts of SiH2I2* on the clean face didn't stay as they were. The lowest of those became SiH2I* + I*, 1.44 eV below the given state, which may be short-lived.", "In rev-vdW-DF2 1 of 5 starts of SiHI2* didn't stay as they were. The lowest of those became SiH* + 2 I*, 1.33 eV below the given state, which may be short-lived.", "In rev-vdW-DF2 1 of 5 starts of SiHI2* on the clean face didn't stay as they were. The lowest of those became SiI2* + H*, 0.13 eV below the given state, which may be short-lived."]}, "run_times": ["a search for a fragment's layers with the learned potential PET-MAD (126 atoms): 3,081 s on 16 vCPUs (AMD EPYC).", "anneals by molecular dynamics, and relaxations with a learned potential, and not DFT (102 atoms): 28 s on one shared H100.", "relaxations with a learned potential, and not DFT (102 atoms): 2 s on one shared H100.", "rev-vdW-DF2 relaxation of a slab in our DFT code, 5 runs (102 atoms): 85 to 108 s each on 16 vCPUs (AMD EPYC).", "rev-vdW-DF2 single point on a slab in our DFT code, with a search for lower electronic states, 4 runs (102 to 107 atoms): 22 to 1,186 s each on 16 vCPUs (AMD EPYC, Intel Xeon).", "a search for a fragment's poses with the learned potential PET-MAD (95 atoms): 556 s on 16 vCPUs (AMD EPYC).", "a search for a step's saddles with the learned potential PET-MAD, 2 runs (95 to 107 atoms): 968 to 4,274 s each on 16 vCPUs (AMD EPYC, Intel Xeon).", "a search for a fragment's poses among spectators with the learned potential PET-MAD (107 atoms): 588 s on 16 vCPUs (AMD EPYC).", "rev-vdW-DF2 search for a saddle and its ends in our DFT code, with the learned potential PET-MAD choosing the steps (107 atoms): 717 s on 16 vCPUs (AMD EPYC).", "r²SCAN+rVV10 single point on a slab in our DFT code, with a search for lower electronic states, 2 runs (102 to 107 atoms): 215 to 429 s each on 16 vCPUs (AMD EPYC, Intel Xeon).", "optB88-vdW single point on a slab in our DFT code, with a search for lower electronic states, 2 runs (102 to 107 atoms): 47 to 190 s each on 16 vCPUs (AMD EPYC, Intel Xeon).", "RPBE single point on a slab in our DFT code, with a search for lower electronic states, 2 runs (102 to 107 atoms): 45 to 80 s each on 16 vCPUs (AMD EPYC, Intel Xeon).", "rev-vdW-DF2 force constants of an adsorbate by finite differences in our DFT code (107 atoms): 604 s on 16 vCPUs (Intel Xeon)."]}